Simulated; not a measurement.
{"formula": "Sr3Sc2O6", "space_group": "I4/mmm", "property": "point defect", "of": {"defect": "interstitial O"}, "method": {"name": "HSE06 supercell at one k-point, with the atoms held where r²SCAN left them after a search in PBEsol, and corrected for its size", "program": "VASP 6.6.1, with our DFT code for the band gap and the permittivities, and pydefect 0.10.1 for the correction"}, "notes": ["Charges from 0 to −2 were calculated, in a supercell of 99 atoms whose images lie 12.2 Å apart. There, at one mean-value k-point, away from Γ, VASP relaxed ten defect structures with PBEsol, and then, with r²SCAN, the best at each charge that the defect held. A relaxation stops, often at its first step in the second functional, once it is predicted to gain under 4 meV more in the first or 8 meV in the second, and that gain is counted. One that runs out of steps may have up to 50 meV left. The size correction (after Kumagai and Oba) uses a static permittivity of 14 to 30 by axis.", "Only its likeliest places were calculated, so a lower one may have been missed. Only the nearest neighbours are listed, so longer bonds may be left out.", "The remaining notes are on the crystal's structure and ground state.", "The gap in r²SCAN is typically 20 to 30% too narrow, by our tests."], "caution": "Some of these results are doubtful; see the notes after them.", "structure": {"cell": {"a": 4.056, "c": 20.066}, "sites": [["Sr", "2a", 0, 0, 0], ["Sr", "4e", 0, 0, 0.1811], ["Sc", "4e", 0, 0, 0.3986], ["O", "4e", 0, 0, 0.3013], ["O", "8g", 0, 0.5, 0.0826]], "relaxed_in": "r²SCAN", "starting_structure": "a calculated one, made by putting other elements into a structure from the Materials Project or the Crystallography Open Database and relaxing it with the learned potential PET-OMat"}, "values": {"host_band_gap_eV": 4.04, "stable_charges": null, "transition_levels": [{"charges": "0/-2", "above_valence_band_eV": null, "below_conduction_band_eV": null}]}, "ground_state": {"method": "r²SCAN", "program": "our DFT code", "energy_above_hull_meV_per_atom": 35, "magnetic_order": "none"}, "notes_on_the_results": {"notes": ["VASP then ran HSE06 on two of the defect's structures and on the perfect cell, with the atoms held. Those are the states that were stable in r²SCAN or might become so, and the hybrid hasn't tested any other charge. The valence-band top is the perfect cell's highest level, moved by r²SCAN's step from its k-point to the true top, and the gap of 4.0 eV is HSE06's by our DFT code.", "As the Fermi level rises through the gap, the defect's charge seems to go from 0 to −2. (0/−2) isn't settled: at a charge of −1, not every starting structure settled in the search for a distortion that traps its hole. Whatever that state's energy, the charges 0 and −2 cross 1.38 eV above the valence-band top and 2.66 eV below the conduction-band bottom. The charge of 0 may not be stable at all, since the state at a charge of −1 may lie lower. No positive state was found to be stable in the gap.", "Counting from the valence-band top, the study from r²SCAN's energies, in the same gap, has (0/−2) unsettled at 1.25 eV.", "At a charge of −2, it has 2 Sc at 1.97 Å and 1 Sr at 2.65 Å. At a charge of 0, it has 1 O at 1.51 Å, and one O atom has moved 0.8 Å away from it.", "At a charge of 0, HSE06 leaves a force of 0.9 eV/Å, net of any in the perfect cell, on an atom, so that state might gain up to some tenths of an eV by relaxing.", "No run was made at a positive charge, since the search stops where PBEsol shows no level of the defect's own for more holes, so such a state isn't ruled out. Not every starting structure settled in the search for a distortion that traps a hole at a charge of −2, so a lower state at a charge of −1 may have been missed.", "HSE06 often makes so wide a gap too narrow, by a few tenths of an eV or, in the widest, by over 2 eV, so levels may lie further from one edge or both than is given, and one just inside the true gap may be missed."], "on_the_method": {"known_error": "This sort of defect wasn't checked systematically, but donors' levels deeper than 0.1 eV were 0.3 eV from measured ones on average, and anion vacancies' 0.5 eV."}}, "run_times": {"this_property": ["Our DFT code, r²SCAN single point (11 atoms, 64 k-points): 7 s on 4 vCPUs (AMD EPYC).", "Our DFT code, HSE06 single point with band energies (11 atoms, 49 k-points, bands at 2 k-points): 30 s on 16 vCPUs (AMD EPYC).", "Our DFT code, r²SCAN single point with band energies (11 atoms, 147 k-points, bands at 4 k-points): 10 s on 4 vCPUs (AMD EPYC).", "Our DFT code, r²SCAN DFPT Γ-point phonons, permittivity and Born charges with their ground state (11 atoms, 64 k-points, further k-points of its own for the field's response): 15 s on 16 vCPUs (AMD EPYC).", "pydefect, finite-size charge corrections, 14 runs: 2 to 7 s each on 4 vCPUs, summing to 42 s.", "Its runs, timed or not, include those on the perfect crystal, and the semilocal search for the defect's structures."]}}